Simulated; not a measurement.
{"formula": "Rb3PuBr6", "space_group": "P2_1/c", "property": "electric field gradients and quadrupole couplings", "method": {"name": "r²SCAN+U (U = 1 eV on Pu)", "program": "dft", "known_error": "In our tests on 74 crystals, none a known magnet or with a U, 83 quadrupole couplings lay typically 10% from the measured ones, but small ones can be far off, and in four salts with nearly degenerate d orbitals Fe's Mössbauer splittings were mostly 1.6 to 3 times too large."}, "notes": ["The gradients are for atoms at rest. Vzz is the tensor's principal value of largest size. A coupling is the size of eQVzz/h, for the isotope's tabulated quadrupole moment Q (Stone, IAEA, INDC(NDS)-0833, 2021). A site's number counts its element's sites in the structure's order.", "Spin–orbit coupling is left out, which can move the gradients at and beside Pu. In our tests it moved some heavy elements' by next to nothing, and Bi's in Bi₂Se₃ by over half.", "The gradients are those of the magnetic state, whose order, uneven filling of the orbitals or slight distortion can give a site a gradient or an asymmetry that the structure's symmetry forbids. Where it makes a site's atoms differ, the largest is given. An NQR line leaves out the hyperfine field of that order, which would split it.", "The remaining notes are on the crystal's structure and ground state.", "With spin–orbit coupling a gap in r²SCAN+U is usually too narrow, so it needn't be nearer the real one than the gap without.", "r²SCAN+U can choose the wrong magnetic order, or give one to a crystal that really has none."], "caution": "Some of these results are doubtful; see the notes after them.", "values": {"sites": {"Rb1": {"Vzz_1e21_V_per_m2": 1.35, "asymmetry": 0.89, "isotope": "87Rb", "quadrupole_coupling_size_MHz": 4.36, "highest_NQR_line_MHz": 2.45}, "Rb2": {"Vzz_1e21_V_per_m2": 1.98, "asymmetry": 0.83, "isotope": "87Rb", "quadrupole_coupling_size_MHz": 6.39, "highest_NQR_line_MHz": 3.54}, "Pu": {"Vzz_1e21_V_per_m2": null}, "Br1": {"Vzz_1e21_V_per_m2": 5.02, "asymmetry": 0.47, "Vzz_axis": "towards a neighbouring Pu", "isotope": "79Br", "quadrupole_coupling_size_MHz": 37.5, "highest_NQR_line_MHz": 19.4}, "Br2": {"Vzz_1e21_V_per_m2": 9.4, "asymmetry": 0.31, "Vzz_axis": "towards a neighbouring Pu", "isotope": "79Br", "quadrupole_coupling_size_MHz": 70.1, "highest_NQR_line_MHz": 35.6}, "Br3": {"Vzz_1e21_V_per_m2": 7.99, "asymmetry": 0.4, "Vzz_axis": "towards a neighbouring Pu", "isotope": "79Br", "quadrupole_coupling_size_MHz": 59.7, "highest_NQR_line_MHz": 30.6}}}, "structure": {"cell": {"a": 8.056, "b": 8.74, "c": 13.819, "beta": 123.28}, "sites": [["Rb", "2a", 0, 0, 0], ["Rb", "4e", 0.2105, 0.0807, 0.743], ["Pu", "2d", 0.5, 0, 0.5], ["Br", "4e", 0.1532, 0.1747, 0.4454], ["Br", "4e", 0.2624, 0.7237, 0.4245], ["Br", "4e", 0.402, 0.0578, 0.2694]], "relaxed_in": "r²SCAN+U (U = 1 eV on Pu)", "starting_structure": "a calculated one from the Alexandria database"}, "ground_state": {"method": "r²SCAN+U", "program": "dft", "energy_above_hull_meV_per_atom": 14, "magnetic_order": "ferromagnetic", "kind_of_order_is_decided_in_this_method": false}, "notes_on_the_results": {"notes": ["In 10²¹ V/m², Vzz comes out as −5.31 (asymmetry 0.65) at Pu. That isn't given as a value, since the f shell may be partly filled, and this calculation can't be relied on for which of its orbitals are filled.", "By Löwdin's projections, Br1's p orbital along the axis of Vzz holds 1.81 electrons, and the two across it 1.88 each on average; Br2's p orbital along the axis of Vzz holds 1.79 electrons, and the two across it 1.89 each on average; Br3's p orbital along the axis of Vzz holds 1.79 electrons, and the two across it 1.88 each on average. These counts move charge from anions to cations, so they compare only between sites with like neighbours, and to about 0.03 electron. In our tests an imbalance of under 0.2 electron followed the gradient poorly.", "Where the asymmetry is near 1, Vzz's sign and axis say little.", "The remaining notes are on the crystal's structure and ground state.", "The ground state's moments on plutonium are the spins alone, without the orbital moments that spin–orbit coupling brings. The real moments on plutonium, and their order, may be quite different, or they may vanish.", "The magnetic order is undecided, since the lowest states are too close to rank with confidence. The spins lie 8.1 Å or more apart and hardly couple, so they would be paramagnetic at all but the lowest temperatures.", "The electrons with a U may settle in several states, and this is the lowest that a search found in this cell."]}, "run_times": {"this_property": ["r²SCAN+U single point with electric field gradients (20 atoms, 60 k-points, spin-polarised): 90 s on 16 vCPUs (Intel Xeon).", "r²SCAN+U single point (20 atoms, 60 k-points, spin-polarised): 80 s on 16 vCPUs (AMD EPYC).", "Together these used 45 vCPU-minutes."]}}